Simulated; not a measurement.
{"formula": "CoGeO3", "space_group": "C2/c", "property": "effective masses", "method": {"name": "r²SCAN+U without spin–orbit coupling or phonons, as the bare bands' conductivity masses, averaged over each edge's carriers at 300 K", "program": "The DFT code and BoltzTraP2 26.3.1"}, "notes": ["A carrier's mass is the harmonic mean over directions.", "The distance to the next band is the least at one k-point, among the states within 0.1 eV of the edge.", "The moments are held in their order, which a real crystal may have lost at 300 K. Another order, even of nearly the same energy, can halve or double a heavy mass.", "Values are capped at 50 mₑ. A heavier mass is only rough, and the interpolation's noise can make it far too light.", "These masses can depend strongly on the U, and with the same U two codes differed by a quarter in one of our tests. Real carriers in such a crystal may hop as small polarons, which are left out.", "The remaining notes are on the crystal's structure and ground state.", "A real form can lie above another if it is made at high pressure or temperature. DFT can also misrank two forms, as r²SCAN puts rutile above anatase, and hcp Co above bcc.", "In our tests on oxides, the gap in r²SCAN with a U missed measured ones by 0.5 eV on average, and was about as often too wide as too narrow.", "r²SCAN+U can choose the wrong magnetic order, or give one to a crystal that really has none."], "caution": "Some of these results are doubtful; see the notes after them.", "structure": {"cell": {"a": 9.638, "b": 9.051, "c": 5.184, "beta": 101.18}, "sites": [["Co", "4e", 0, 0.0923, 0.25], ["Co", "4e", 0, 0.731, 0.25], ["Ge", "8f", 0.1984, 0.4063, 0.2875], ["O", "8f", 0.1176, 0.2564, 0.1178], ["O", "8f", 0.1172, 0.0908, 0.635], ["O", "8f", 0.139, 0.4326, 0.5931]], "relaxed_in": "r²SCAN+U (U = 2.3 eV on Co)", "starting_structure": "a measured one from the Crystallography Open Database"}, "values": {"electron_mass_mₑ": 0.36, "electron_masses_by_direction_mₑ": {"at 6° from c": 0.33, "at 6° from the normal to the bc plane": 0.36, "along b": 0.38}, "electron_density_of_states_mass_mₑ": 0.35, "effective_density_of_conduction_states_at_300_K_per_cm3": 5.2e+18, "distance_to_the_next_conduction_band_of_its_spin_eV": 1.0, "hole_mass_mₑ": 10, "hole_masses_by_direction_mₑ": {"along c": 3.6, "along b": "over 50", "normal to the bc plane": "over 50"}, "hole_density_of_states_mass_mₑ": 8.6, "effective_density_of_valence_states_at_300_K_per_cm3": 6.3e+20, "distance_to_the_next_valence_band_of_its_spin_eV": 0.12}, "ground_state": {"method": "r²SCAN+U", "program": "dft", "energy_above_hull_meV_per_atom": 12, "magnetic_order": "antiferromagnetic"}, "notes_on_the_results": {"notes": ["Holes: 3.61 mₑ along c, 51 along b and 320 normal to the bc plane, with a harmonic mean of 10.0. Their density-of-states mass, with all bands and valleys, is 8.58 mₑ. At the edge's own wavevector, the next band of its spin lies 0.23 eV lower. Among the states within 0.1 eV of the edge, that vertical distance falls to about 0.12 eV.", "The magnetic cell is twice as large as the crystal's primitive cell. That folds the bands, so the next band can be the same one, brought from another wavevector.", "The remaining notes are on the crystal's structure and ground state.", "Another structure of this formula, one built by analogy with a form of MnGeO₃, in space group R-3, lies 8 meV per atom below the crystal."], "on_the_method": {"known_error": "We have no test on magnets or on bands as narrow as its holes', whose masses depend strongly on the functional and the U, and whose real carriers often hop as small polarons."}}, "run_times": {"this_property": ["r²SCAN+U single point with band energies, 8 runs (40 atoms, 96 k-points, spin-polarised): from 50 s (bands at 46 k-points) to 1.9 min (bands at 160 k-points) on 16 vCPUs (AMD EPYC), summing to 12 min.", "BoltzTraP2, band interpolation and Boltzmann transport (40 atoms, 14 bands, 287 irreducible k-points): 14 s on 4 vCPUs (AMD EPYC).", "Together these used 3.2 vCPU-hours."]}}